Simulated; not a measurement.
{"formula": "CaTi4O9", "space_group": "P4/n", "property": "spin–orbit splittings at the band edges", "method": {"name": "r²SCAN with spin–orbit coupling", "program": "dft", "known_error": "In our tests on 11 semiconductors with no atom heavier than tellurium, r²SCAN's split-off energies were typically 5% under the measured ones (in Carrier and Wei, arXiv:cond-mat/0403409), while its gaps are usually too narrow, and its spin splittings have had only one test against measurement (Sakano et al., arXiv:1205.3005)."}, "notes": ["The bands, and so the gap, were made self-consistent with spin–orbit coupling, with no atom moved.", "The crystal has an inversion, which with time reversal keeps every level twofold, so no band's spins are split.", "Coordinates of k are in the reciprocal axes of the conventional cell.", "The remaining notes are on the crystal's structure and ground state.", "In a wide-gap oxide of Ti, V, Nb, Ta, Mo or W, the gap in r²SCAN is typically 0 to 15% below the measured edge of absorption, by our tests."], "caution": "The crystal's structure or ground state is in some doubt; see the notes after the results.", "values": {"r²SCAN_gap_without_the_coupling_eV": 3.03, "r²SCAN_gap_with_the_coupling_eV": 3.02, "valence_top_at": "near k = (0, 0, 0.42)", "conduction_bottom_at": "Γ", "valence_spin_splitting_meV": 0, "valence_spin_splitting_coefficient_α_eV_Å": 0, "conduction_spin_splitting_meV": 0, "conduction_spin_splitting_coefficient_α_eV_Å": 0}, "structure": {"origin_choice": 2, "cell": {"a": 8.44, "c": 4.784}, "sites": [["Ca", "2c", 0.25, 0.25, 0.3318], ["Ti", "8g", 0.0384, 0.657, 0.1445], ["O", "2a", 0.25, 0.75, 0], ["O", "8g", -0.0028, 0.3235, 0.515], ["O", "8g", 0.0434, 0.1452, 0.0067]], "relaxed_in": "r²SCAN", "starting_structure": "a calculated one from the Materials Project"}, "ground_state": {"method": "r²SCAN", "program": "dft", "energy_above_hull_meV_per_atom": 114, "magnetic_order": "none"}, "notes_on_the_results": {"notes": ["Without the coupling, neither edge is a threefold level that lies clear of the other bands, so no split-off energy is given.", "The remaining notes are on the crystal's structure and ground state.", "Another structure of this formula, one built by analogy in space group Pmmn, lies 83 meV per atom below the crystal."]}, "run_times": {"this_property": ["r²SCAN+SOC single point with band energies (28 atoms, 24 k-points, with a search for the band edges over many further k-points): 19 s on 16 vCPUs (AMD EPYC)."]}}